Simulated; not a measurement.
{"material": "amorphous SiO₂/largely crystalline HfO₂ with an oxide layer of Mo", "family": "dipole layers between amorphous silica and largely crystalline hafnia", "design": {"dopant": "Mo", "codopant": null, "share": 50}, "added_cations_1e14_per_cm2": {"Mo": 7.26}, "method": "Learned potentials made this structure. NEP89 quenched the two films, and PET-MAD relaxed them, and then, with every mass set to 25 u, melted the middle of the stack at 5000 K, held it at 3200 K for 4.5 ps, cooled it to 1400 K in 9 ps and then to 100 K, and relaxed it. r²SCAN at 500 eV (PAW, Γ point, dipole correction) then relaxed it for up to 12 steps, towards 0.12 eV/Å. Atoms tagged 0 stayed where the potentials put them, and those tagged 2 moved as one body. The undoped stacks' and crystalline oxides' values were calculated beforehand in the DFT code, with the same PAW files. A threshold shift is the vacuum step of a blank, which is the same stack with a layer of HfO₂, less this stack's.", "check_against_measurements": "This method missed its check: for six elements, differences between mean shifts were 0.32 V off, where 0.25 was allowed and predicting no change gives 0.44. That supports a large change's direction, and not its size. The other quantities are unchecked. No measured shift was compared for Mo.", "limits": "There is no silicon channel, gate metal or fixed charge, and the layer was put at the interface by hand. The potentials have no explicit long-range electrostatics. PET-MAD's energies favour large dipoles more than r²SCAN's do, so it probably exaggerates differences between layers. The slab's free faces can set its gap. The melt's height is fixed by an assumed volume for each oxide, which the added thickness mostly repeats.", "note": "This is one small glass. Its step scatters from glass to glass by 0.6 to 1.2 V, depending on the layer, so only the mean of many is a prediction. A state's shares are as the DFT code divides it among the atoms, and another division would give other shares.", "zero_of_the_shifts": "The blank only adds HfO₂ to HfO₂, which should shift nothing, yet its vacuum step lies 0.26 ± 0.05 V from that of the stack with no layer, for an unknown cause. So the zero of these shifts is unsure by about that much, and those from the blank were mostly more negative than the measured ones. This layer's mean shift is negative from the blank and positive from the stack with no layer, so the calculation doesn't show which way it moves a threshold.", "threshold_shift_of_all_cells_V": {"mean": -0.252, "standard_error": 0.083, "cells": 124, "mean_from_the_stack_with_no_layer": 0.008}, "r2SCAN": {"vacuum_step_hafnia_less_silica_eV": -0.836, "slab_gap_eV": 2.095, "highest_filled_state_shares": {"O": 0.95, "Si": 0.0, "Hf": 0.05, "Mo": 0.0}, "lowest_empty_state_shares": {"O": 0.37, "Si": 0.0, "Hf": 0.01, "Mo": 0.61}, "threshold_shift_V": -0.708, "largest_force_left_eV_per_angstrom": 0.239, "dopants": {"Mo": {"effective_coordination_number": 4.07, "oxygen_bond_angstrom": 1.798, "share_of_its_oxygens_on_Si": 0.18, "share_of_its_oxygens_on_Hf": 0.48}}, "Si_O_Si_bridges": 44, "oxygens_on_one_Si": 8, "O_O_bonds": 0}, "structure_from_the_learned_potentials": {"cell_angstrom": [10.5, 10.5, 31.0], "elements": "O Si Si Si O O O Si O O O O O O O Si O O Si Si O O Si O O Si O O Si O Si O Si O Si O O O Si O O O O O Si Si O O O Si O O O O Si O O Si O O O O O Si O Si O Si Si Si O O O O O Hf O Hf O O Hf Hf Hf Hf Hf O O O Hf O O O O Hf O Hf O O O O O O O O O O O O O Hf O Hf Hf O Hf Hf O O O O Hf Hf O O O Hf O O Hf O Hf Hf Hf O O O Hf O O O O Hf O O O O O O Mo O O O Mo O O O O O O O Mo O O Mo O O O O O Mo Mo O Mo O Mo O", "tags": "11101010011010101100010010001110100001111110111101101010100001010011101011112111111121212122222122121222122212212221111121112221112222112212212111111111111111111111111111111111", "positions_angstrom": [[1.576, 4.981, 12.911], [6.414, 9.79, 10.421], [1.156, 6.339, 13.652], [6.634, 8.382, 7.574], [4.602, 0.361, 12.878], [3.826, 2.789, 8.889], [7.566, 0.263, 11.013], [9.465, 2.589, 8.342], [0.504, 2.255, 7.878], [6.493, 6.697, 13.232], [9.668, 7.927, 11.216], [0.215, 10.23, 7.836], [2.797, 9.658, 11.488], [9.564, 5.928, 6.155], [5.007, 0.093, 10.284], [0.152, 10.073, 6.2], [5.795, 9.576, 14.797], [7.326, 4.57, 11.54], [8.408, 1.641, 5.905], [4.251, 2.934, 7.35], [5.741, 6.997, 7.576], [6.328, 8.71, 11.596], [5.97, 5.375, 7.497], [7.142, 5.053, 6.434], [5.645, 6.388, 10.737], [5.689, 0.572, 6.168], [8.088, 7.968, 7.031], [10.138, 7.206, 8.465], [10.434, 1.874, 10.893], [2.728, 4.414, 10.611], [6.927, 5.499, 10.281], [8.391, 1.663, 7.54], [3.704, 3.133, 10.448], [6.766, 9.087, 9.017], [2.854, 0.858, 6.213], [1.548, 0.157, 5.541], [4.211, 0.313, 5.498], [0.942, 0.9, 10.059], [9.78, 6.789, 10.015], [10.485, 2.64, 19.928], [5.105, 3.429, 11.168], [0.074, 9.299, 13.294], [0.643, 3.175, 11.439], [4.683, 4.481, 7.05], [9.612, 7.997, 12.846], [2.868, 8.606, 12.719], [7.312, 7.306, 16.655], [9.247, 2.359, 9.902], [3.076, 2.492, 6.288], [6.25, 3.612, 12.274], [0.358, 5.678, 10.545], [6.43, 4.784, 8.933], [8.251, 6.306, 9.898], [9.149, 4.119, 7.946], [5.642, 7.332, 12.042], [2.651, 0.53, 7.823], [10.056, 6.576, 13.506], [9.586, 7.378, 6.932], [9.504, 0.503, 5.507], [8.792, 3.213, 5.507], [6.974, 1.133, 5.317], [3.159, 1.784, 11.164], [6.045, 9.573, 6.662], [3.888, 0.374, 11.432], [5.433, 1.809, 7.204], [8.686, 4.574, 6.452], [9.65, 1.211, 12.126], [8.036, 1.051, 12.336], [1.304, 4.624, 11.349], [1.196, 0.878, 8.457], [7.074, 2.288, 12.567], [10.424, 8.464, 6.034], [8.246, 1.913, 18.247], [4.785, 5.668, 18.585], [3.043, 7.844, 19.837], [10.267, 3.891, 21.536], [10.24, 1.25, 23.868], [3.34, 3.905, 21.604], [8.351, 5.108, 21.795], [2.187, 8.23, 17.41], [8.526, 8.857, 17.848], [8.634, 6.483, 20.39], [10.042, 9.229, 21.572], [6.636, 9.244, 21.54], [6.74, 5.029, 25.257], [10.227, 5.338, 20.072], [4.992, 8.981, 25.621], [7.275, 5.256, 19.319], [4.992, 7.613, 24.151], [1.822, 5.228, 21.486], [3.236, 3.779, 23.671], [6.74, 6.497, 23.862], [10.244, 3.778, 23.674], [10.24, 5.028, 25.259], [3.238, 1.25, 23.866], [5.079, 1.314, 20.284], [4.987, 3.732, 25.621], [1.493, 8.978, 25.623], [8.117, 0.467, 13.87], [10.239, 6.498, 23.866], [2.288, 0.225, 21.318], [1.492, 3.731, 25.633], [1.489, 0.921, 25.683], [8.49, 0.924, 25.682], [7.371, 7.718, 19.225], [8.487, 6.176, 25.68], [6.747, 3.777, 23.674], [4.991, 0.922, 25.675], [4.965, 2.556, 22.062], [4.991, 2.363, 24.15], [6.748, 9.026, 23.668], [8.515, 1.223, 20.297], [1.49, 7.613, 24.148], [1.489, 6.174, 25.68], [8.491, 7.615, 24.149], [6.752, 7.865, 14.825], [5.305, 1.714, 18.188], [10.226, 7.824, 20.106], [10.408, 4.839, 16.573], [1.487, 8.043, 21.965], [10.24, 10.275, 25.254], [3.419, 9.047, 21.479], [1.464, 2.744, 22.066], [8.672, 2.592, 21.969], [3.242, 6.498, 23.866], [6.743, 10.278, 25.253], [10.242, 9.027, 23.667], [8.379, 7.831, 21.939], [6.64, 3.996, 21.585], [3.982, 10.093, 19.451], [1.49, 2.366, 24.157], [8.492, 2.367, 24.155], [3.239, 10.274, 25.252], [8.495, 3.732, 25.632], [1.612, 6.489, 15.193], [1.717, 7.507, 12.682], [3.239, 5.027, 25.258], [6.744, 1.249, 23.863], [6.709, 0.067, 19.97], [4.992, 6.175, 25.683], [8.494, 8.981, 25.624], [1.42, 6.688, 20.23], [3.24, 9.026, 23.666], [5.584, 4.119, 13.675], [9.535, 9.668, 16.105], [4.973, 4.998, 21.304], [2.789, 9.442, 14.135], [4.188, 7.692, 12.611], [9.759, 10.412, 14.533], [8.342, 8.412, 13.755], [6.427, 4.859, 16.704], [4.985, 10.42, 21.805], [4.218, 0.015, 14.75], [1.745, 5.829, 18.325], [4.97, 6.572, 15.261], [9.992, 7.383, 17.394], [0.301, 1.192, 14.799], [7.109, 10.093, 17.091], [10.452, 0.581, 21.065], [1.532, 0.706, 18.695], [1.487, 1.451, 20.209], [3.709, 4.266, 15.924], [5.081, 7.896, 21.987], [6.299, 6.219, 18.127], [6.774, 2.196, 15.823], [8.317, 10.339, 21.898], [6.75, 2.543, 20.278], [4.053, 1.651, 15.069], [9.145, 9.999, 19.253], [3.644, 8.918, 18.058], [6.829, 1.389, 17.329], [3.181, 2.506, 20.091], [5.174, 4.829, 15.357], [3.917, 10.031, 16.59], [0.768, 6.238, 16.896], [5.104, 7.948, 17.867]]}, "structure_after_r2SCAN": {"cell_angstrom": [10.5, 10.5, 31.0], "elements": "O Si Si Si O O O Si O O O O O O O Si O O Si Si O O Si O O Si O O Si O Si O Si O Si O O O Si O O O O O Si Si O O O Si O O O O Si O O Si O O O O O Si O Si O Si Si Si O O O O O Hf O Hf O O Hf Hf Hf Hf Hf O O O Hf O O O O Hf O Hf O O O O O O O O O O O O O Hf O Hf Hf O Hf Hf O O O O Hf Hf O O O Hf O O Hf O Hf Hf Hf O O O Hf O O O O Hf O O O O O O Mo O O O Mo O O O O O O O Mo O O Mo O O O O O Mo Mo O Mo O Mo O", "tags": "11101010011010101100010010001110100001111110111101101010100001010011101011112111111121212122222122121222122212212221111121112221112222112212212111111111111111111111111111111111", "positions_angstrom": [[1.637, 4.981, 12.897], [6.49, 9.774, 10.436], [1.312, 6.353, 13.651], [6.634, 8.382, 7.574], [4.761, 0.393, 12.913], [3.826, 2.789, 8.889], [7.755, 0.049, 11.083], [9.465, 2.589, 8.342], [0.504, 2.255, 7.878], [6.777, 6.687, 13.149], [9.772, 7.897, 11.185], [0.215, 10.23, 7.836], [3.087, 9.56, 11.509], [9.564, 5.928, 6.155], [5.192, 0.242, 10.312], [0.152, 10.073, 6.2], [5.998, 9.439, 14.783], [7.415, 4.462, 11.474], [8.408, 1.641, 5.905], [4.251, 2.934, 7.35], [5.741, 6.997, 7.576], [6.2, 8.7, 11.567], [5.97, 5.375, 7.497], [7.142, 5.053, 6.434], [5.68, 6.31, 10.798], [5.689, 0.572, 6.168], [8.088, 7.968, 7.031], [10.138, 7.206, 8.465], [10.476, 1.868, 10.888], [2.763, 4.37, 10.618], [6.964, 5.456, 10.289], [8.391, 1.663, 7.54], [3.744, 3.093, 10.462], [6.766, 9.087, 9.017], [2.854, 0.858, 6.213], [1.548, 0.157, 5.541], [4.211, 0.313, 5.498], [0.986, 0.895, 10.06], [9.814, 6.752, 10.003], [11.113, 2.65, 19.875], [5.141, 3.407, 11.179], [0.258, 9.337, 13.146], [0.664, 3.168, 11.456], [4.683, 4.481, 7.05], [9.777, 8.024, 12.802], [3.079, 8.561, 12.788], [7.688, 7.413, 16.68], [9.274, 2.335, 9.904], [3.076, 2.492, 6.288], [6.344, 3.517, 12.232], [0.397, 5.64, 10.518], [6.43, 4.784, 8.933], [8.27, 6.302, 9.917], [9.149, 4.119, 7.946], [5.743, 7.266, 12.095], [2.651, 0.53, 7.823], [10.219, 6.644, 13.547], [9.586, 7.378, 6.932], [9.504, 0.503, 5.507], [8.792, 3.213, 5.507], [6.974, 1.133, 5.317], [3.221, 1.733, 11.184], [6.045, 9.573, 6.662], [4.053, 0.377, 11.466], [5.433, 1.809, 7.204], [8.686, 4.574, 6.452], [9.744, 1.175, 12.136], [8.14, 0.956, 12.358], [1.344, 4.605, 11.345], [1.196, 0.878, 8.457], [7.113, 2.145, 12.437], [10.424, 8.464, 6.034], [8.613, 2.131, 18.119], [5.23, 5.757, 18.823], [3.569, 7.837, 19.829], [10.835, 3.868, 21.52], [10.835, 1.216, 23.856], [3.92, 3.872, 21.607], [8.974, 5.101, 21.832], [2.533, 8.254, 17.511], [8.882, 8.933, 17.732], [9.185, 6.505, 20.417], [10.681, 9.216, 21.614], [7.21, 9.192, 21.501], [7.335, 4.995, 25.245], [10.762, 5.354, 20.074], [5.587, 8.947, 25.609], [7.684, 5.323, 19.579], [5.587, 7.579, 24.139], [2.398, 5.187, 21.409], [3.831, 3.744, 23.659], [7.335, 6.462, 23.85], [10.839, 3.744, 23.662], [10.835, 4.993, 25.248], [3.833, 1.215, 23.854], [5.639, 1.285, 20.311], [5.582, 3.698, 25.61], [2.088, 8.943, 25.611], [8.278, 0.515, 13.942], [10.834, 6.463, 23.855], [2.788, 0.162, 21.331], [2.087, 3.697, 25.622], [2.084, 0.886, 25.672], [9.085, 0.89, 25.67], [7.876, 7.793, 19.272], [9.082, 6.141, 25.668], [7.342, 3.742, 23.662], [5.586, 0.888, 25.664], [5.551, 2.523, 22.049], [5.586, 2.329, 24.138], [7.343, 8.992, 23.656], [9.037, 1.175, 20.218], [2.084, 7.578, 24.136], [2.084, 6.14, 25.669], [9.086, 7.58, 24.137], [7.009, 7.759, 14.833], [5.818, 1.748, 18.181], [10.78, 7.886, 20.103], [10.707, 4.831, 16.645], [2.067, 7.983, 21.965], [10.835, 10.24, 25.242], [3.992, 9.026, 21.481], [2.035, 2.696, 22.046], [9.27, 2.56, 21.922], [3.837, 6.464, 23.854], [7.338, 10.244, 25.241], [10.837, 8.993, 23.655], [8.991, 7.822, 21.968], [7.242, 4.006, 21.559], [4.547, 10.058, 19.465], [2.084, 2.331, 24.145], [9.087, 2.333, 24.143], [3.834, 10.24, 25.241], [9.09, 3.698, 25.62], [1.844, 6.493, 15.173], [1.882, 7.509, 12.671], [3.834, 4.992, 25.246], [7.339, 1.214, 23.851], [7.245, 0.023, 19.928], [5.587, 6.14, 25.672], [9.089, 8.947, 25.612], [1.94, 6.676, 20.203], [3.834, 8.992, 23.654], [5.806, 4.009, 13.674], [9.904, 9.537, 15.951], [5.541, 4.976, 21.396], [2.995, 9.441, 14.172], [4.344, 7.551, 12.84], [9.979, 10.408, 14.438], [8.52, 8.485, 13.699], [6.974, 4.914, 17.039], [5.569, 10.387, 21.81], [4.486, -0.04, 14.786], [2.161, 5.839, 18.267], [5.66, 6.182, 15.322], [10.338, 7.382, 17.473], [0.518, 1.189, 14.726], [7.59, 10.391, 16.876], [10.978, 0.518, 20.9], [2.182, 0.677, 18.679], [2.053, 1.432, 20.184], [4.331, 4.044, 16.155], [5.657, 7.867, 21.952], [6.731, 6.243, 18.273], [6.986, 2.741, 15.773], [8.9, 10.298, 21.79], [7.312, 2.509, 20.273], [4.504, 1.596, 15.149], [9.628, 10.206, 18.912], [4.035, 8.906, 18.089], [7.247, 1.633, 17.182], [3.774, 2.446, 20.102], [5.816, 4.423, 15.518], [4.195, 10.025, 16.606], [1.084, 6.234, 16.91], [5.443, 7.899, 17.748]]}, "run_times": ["melt and quench of 2 cells with the learned potential PET-MAD, 64 runs (176 atoms): 2,245 to 7,920 s each on 4 vCPUs (AMD EPYC, Intel Xeon).", "r²SCAN relaxation, 128 runs (176 atoms): 134 to 1,519 s each on 16 vCPUs (AMD EPYC, Intel Xeon).", "HSE06 single point, 4 runs (176 atoms): 613 to 1,022 s each on 16 vCPUs (AMD EPYC, Intel Xeon)."]}